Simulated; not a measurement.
{"formula": "SrGeRuO6", "space_group": "P-31c", "property": "magnetic ground state among collinear orders", "method": {"name": "r²SCAN", "program": "dft", "known_error": "On insulators without a U in our tests, it told rightly whether a magnet has a net moment or is an antiferromagnet in 124 of 135, missed measured ordered moments by 0.4 μB on average, and gave an order to 9 of 22 that really have none. Its competing phases and elements may have used one too. Put on one zero, their energies agreed within 0.13 meV per atom in nine of ten, but about one magnetic run in fifty ended in another state."}, "notes": ["The moments are spins alone, and a site's is that within a sphere whose radius is about 0.4 of its atom's shortest bond. That holds only a third to three quarters of a 4d or 5d ion's spin."], "caution": "Some of these results are doubtful; see the notes after them.", "values": {"magnetic_order": "antiferromagnetic", "kind_of_order_is_decided_in_this_method": true, "net_moment_μB_per_formula_unit": 0.0, "site_moments_μB": {"Ru": [0.96, -0.96], "O": [0.11, -0.11, 0.07, -0.07, 0.0]}, "list_of_orders": [{"order": "the ground state's order (spins opposed in half of the Ru–Ru pairs at 5.03 Å and none at 6.05 Å)", "energy_meV_per_magnetic_atom": -12.7}, {"order": "spins opposed in half of the Ru–Ru pairs at 5.03 Å and all at 6.05 Å", "energy_meV_per_magnetic_atom": -12.5}, {"order": "spins opposed in all of the Ru–Ru pairs at 5.03 Å and none at 6.05 Å", "energy_meV_per_magnetic_atom": -3.7}, {"order": "spins opposed in all of the Ru–Ru pairs at 5.03 Å and all at 6.05 Å", "energy_meV_per_magnetic_atom": -3.4}, {"order": "parallel spins", "energy_meV_per_magnetic_atom": 0}]}, "structure": {"cell": {"a": 5.073, "c": 10.736}, "sites": [["Sr", "2b", 0, 0, 0], ["Ge", "2c", "1/3", "2/3", 0.25], ["Ru", "2d", "2/3", "1/3", 0.25], ["O", "12i", 0.0026, 0.3878, 0.1505]], "relaxed_in": "r²SCAN", "starting_structure": "a calculated one from the Alexandria database"}, "ground_state": {"method": "r²SCAN", "program": "dft", "energy_above_hull_meV_per_atom": 52}, "notes_on_the_results": {"notes": ["By their coarse meshes of k-points, the list's energies can be several meV off.", "Spins are opposed in 2/3 of the Ru–Ru pairs at 5.07 Å and in half at 6.12 Å.", "This is the lowest state found from 15 collinear starts. The list's distances and energies, per Ru, are from rougher runs with fewer k-points, on one structure close to the final one. With the two compared states relaxed and with the full k-points, this state lies 15.9 meV per Ru below parallel spins. The list leaves out further states, from +0.3 up.", "The starting structure's symmetry leaves electrons in a partly filled degenerate level, so strains that split it were tried too, and led to this state. Parallel spins weren't found with the same distortion, so the small difference between the two may hold more than a coupling of the spins.", "A distortion to a lower symmetry strains the crystal by up to 2.6% and shifts atoms by up to 0.09 Å, which is averaged out in the structure that is given. Before that averaging, Ru has 6 O at 1.85 to 1.97 Å.", "Without a U, the gap in r²SCAN of a compound with moments on an open d shell can be several times too narrow.", "The ground state leaves out spin–orbit coupling, which is strong on Ru, and can change or remove the moments, and with them the order and any gap."]}}